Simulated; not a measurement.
{"film": "amorphous In–Ga–Zn oxide (In:Ga:Zn = 2:2:1)", "defect": "one added H", "method": "Plane-wave PAW DFT in VASP 6.6.1, with the potentials In_d, Ga_d_GW, Zn, O and H, at 450 eV, in a periodic amorphous cell of about 72 metal atoms, made self-consistent at the one k-point (¼, ¼, ¼). Each run begins with a rough one in PBEsol, which in a charged cell gives a BRMIX warning, as it starts from neutral atoms. Every run is a single point at a structure that r²SCAN relaxed in our DFT code, in a cell that a learned potential had quenched. A defect's structure is a minimum from a search about one site. It needn't be the lowest there, nor its charge the stable one. The cell has one defect for about 100 O, and a uniform background cancels any charge. Its O are matched to the perfect film's by the least movement, which also names any vacant site, and a distance from the defect is from the nearest of that site and its H. r²SCAN and LAK are meta-GGAs, and HSE06 is a screened hybrid. A shift is a core electron's binding energy, as XPS sees it, less its element's mean in the perfect cell. An initial-state shift has no hole, and is that of the depth of r²SCAN's 1s level, for the metals too. A shift with the hole comes from the cost in total energy of taking an electron from one atom's O 1s, In 3d, Ga 2p or Zn 2p shell and out of the cell, while the valence electrons relax, without spin, and the atoms and the other core electrons are held. That cost less the 1s level's depth is set against its mean over eight O, or two atoms of that metal, drawn at random from the perfect cell, and the difference is added to the initial-state shift. A defect's cell is aligned with the perfect one on the levels of the half of the atoms that lie furthest from the defect. The atoms described are any hydroxyl's O, the nearest metal to any H on metal and, where electrons are trapped, the nearby metal or pair of metals whose spheres gain most s electrons in r²SCAN. Beside an H, those must also match the metals that hold the electrons in our DFT code. If that leaves no O or no metal, the most changed one is added, which is that within 4 Å whose 1s level the defect moves most, up or down. In, Ga and Zn count as bonded to O within 2.65, 2.35 and 2.5 Å, and to H within 2.45, 2.2 and 2.25, and H to O within 1.3.", "film's_making": "The film is modelled by 8 cubic, periodic and stoichiometric cells of 168 atoms, with no surface and no hydrogen of their own. A learned potential cooled each from a melt, at 10 K/ps from 1,900 to 700 K, at no pressure. r²SCAN relaxed the cells to zero pressure, though a cube keeps a shear stress of about 1 GPa, and aged them: it put a vacancy (neutral, and +2) or a proton at each O, or a hydride beside each metal atom, relaxed, undid that and relaxed again, and kept any form that was over 0.04 eV lower with no O–O or metal–metal bond. A wider search can still find lower ones. A sputtered or ALD film isn't made so, and its structure may differ.", "known_errors": "An initial-state shift can have the wrong sign beside a defect: in our first 450 or so defects, r²SCAN's hole added 0.4 to 1.0 eV at a hydroxyl, and took 0.3 to 1.0 eV from a metal with trapped electrons, 0.2 ± 0.1 from a hydride's metal and 0.1 ± 0.2 from an O beside a vacancy. Beside a charged defect that was alone, with no free carriers, the shifts would be roughly 0.2 eV higher for each positive charge and lower for each negative one, which can be 100% of them, and that isn't added. The few drawn atoms leave the zero of the shifts with a hole unsure by about 0.04 eV, or 8% of a shift of 0.5 eV. In five defects' cells, a cutoff of 600 eV or four k-points moved r²SCAN's shifts by at most 0.01 eV, or 2% of their mean size. Between gases, such shifts were within about 5% of those of PySCF with all electrons, though each metal had only two or three gases. No larger cell was tried, and no second code has repeated a film.", "lab_check": "Against hydroxyls' measured O 1s shifts in eight crystalline hydroxides and oxyhydroxides, r²SCAN's were 14% (0.16 eV) off on average, mostly too small, which passes our bar of 25%. LAK's and HSE06's were 12% off. In amorphous InGaZnO₄, ZnGa₂O₄ and ZnAl₂O₄, seven separations of O 1s from a metal's line, less the same in that metal's own oxide, were 92% (0.23 eV) off in r²SCAN, which misses that bar, though the sources themselves scatter by 0.1 to 0.3 eV. The shifts of metal–metal bonds in GaSe and InSe had the right sign and were 33% too small, but are too few for a test. No shift at a vacancy or a hydride was checked.", "series": "XPS shifts: added H atoms in amorphous In–Ga–Zn oxide (In:Ga:Zn = 2:2:1)", "cell": {"name": "cell 4, site 126", "atoms_with_no_defect": "In28 Ga28 Zn14 O98", "side_Å": 13.07, "film's_density_g/cm³": 5.88}, "charge": "+1", "hydrogen_is": "a hydroxyl", "atoms_within_4_Å_of_the_defect_or_described_below,_by_their_numbers_in_this_cell,_xyz_in_Å": "H 168: 0.00 0.00 0.00; O 141: -0.85 0.01 -0.49; O 75: 1.72 -0.48 1.13; Ga 55: -0.98 -1.76 -1.46; Zn 68: -1.34 1.90 -1.16; In 8: -2.43 -0.13 1.42; In 1: 2.16 -1.79 -0.40; O 156: -0.78 -0.09 2.81; O 83: -1.87 -2.27 0.46; In 13: 2.27 1.58 1.26; O 126: 0.45 -2.83 -1.01; Zn 56: 0.78 -1.38 2.71; O 113: 2.48 1.82 -0.81; O 166: -2.33 2.36 0.48; O 118: 0.65 2.89 1.58; O 120: -0.48 -1.08 -3.19; O 71: 2.63 -0.94 -2.17; Zn 69: -0.01 1.69 3.21; O 104: -0.23 3.01 -2.20; O 160: 0.78 -3.23 1.90; O 112: -3.84 -0.41 -0.11; Ga 39: -0.95 -3.57 1.34; O 151: -2.81 1.46 -2.42", "atoms": [{"line": "O 1s of atom 141", "is": "a hydroxyl's O", "neighbours_(and_how_many_O_each_metal_has)": "Ga at 2.02 Å (5 O), Zn at 2.07 Å (4 O), In at 2.48 Å (6 O); H at 0.979 Å", "from_the_defect_Å": 0.98, "in_the_perfect_film": "Ga at 1.87 Å (5 O), Zn at 1.94 Å (4 O), In at 2.19 Å (6 O)", "moved_from_there_Å": 0.18, "initial-state_shift_in_r²SCAN_eV": 1.11, "of_which_the_change_from_the_perfect_film_eV": 1.67, "shift_with_the_hole_eV": {"r²SCAN": 1.7, "LAK": 1.84, "HSE06": 1.72}}, {"line": "Ga 2p of atom 55", "is": "the most changed metal within 4 Å", "neighbours": "O at 1.84, 1.92, 1.95, 2.02 and 2.17 Å; nearest metal Zn at 3.08 Å", "from_the_defect_Å": 2.49, "in_the_perfect_film": "O at 1.86, 1.87, 1.93, 1.98 and 2.28 Å; nearest metal Zn at 2.99 Å", "moved_from_there_Å": 0.1, "initial-state_shift_in_r²SCAN_eV": 0.45, "of_which_the_change_from_the_perfect_film_eV": 0.51, "shift_with_the_hole_eV": {"r²SCAN": 0.42, "LAK": 0.47, "HSE06": 0.45}}], "other_atoms_within_4_Å": {"columns": "the atom (and its neighbours), its distance from the defect in Å, its initial-state shift in r²SCAN, and the change in that from the perfect film, in eV", "rows": ["O 75 (In2Zn) 2.12 0.09 0.20", "Zn 68 (4 O) 2.60 0.01 0.40", "In 8 (6 O) 2.81 0.28 0.35", "In 1 (4 O) 2.84 0.01 0.12", "O 156 (InGaZn2) 2.92 0.22 0.09", "O 83 (In2Ga2) 2.98 0.18 0.27", "In 13 (5 O) 3.04 -0.17 0.06", "O 126 (In2Ga) 3.04 -0.30 0.10", "Zn 56 (5 O) 3.14 0.01 0.08", "O 113 (InGaZn) 3.18 -0.20 0.01", "O 166 (GaZn2) 3.35 0.28 0.36", "O 118 (In2Zn2) 3.36 -0.51 0.00", "O 120 (In2Ga) 3.40 -0.10 0.10", "O 71 (In2Zn) 3.54 -0.61 0.05", "Zn 69 (5 O) 3.62 0.14 0.00", "O 104 (In2Zn) 3.74 -0.36 0.08", "O 160 (Ga2Zn) 3.83 0.42 0.00", "O 112 (In3Zn) 3.86 -0.19 0.18", "Ga 39 (4 O) 3.93 0.20 0.10", "O 151 (GaZn3) 3.99 0.57 0.19"]}, "initial-state_shifts_in_r²SCAN_of_the_cell's_97_O_other_than_a_hydroxyl's": {"mean_change_from_the_perfect_film_of_the_13_within_4_Å_eV": 0.13, "greatest_eV": {"here": 0.82, "at_the_same_sites_in_the_perfect_film": 0.83}, "number_over_+0.8_eV": {"here": 1, "at_the_same_sites_in_the_perfect_film": 1}}, "rough_addition_to_the_shifts_beside_the_defect_if_it_were_alone,_with_no_background_or_free_carriers,_as_a_point_charge_in_the_film's_calculated_static_permittivity_eV": 0.2, "mean_seconds_for_one_hole_on_16_vCPUs,_with_the_last_two_starting_from_r²SCAN's_orbitals": {"the start in PBEsol": 288, "r²SCAN": 485, "LAK": 548, "HSE06": 2348}, "run_times": ["r²SCAN ground state, with core levels and field gradients, in VASP, 2 runs (168 to 169 atoms): 626 to 670 s each on 16 vCPUs (AMD EPYC).", "single points with a core hole in r²SCAN, then LAK, then HSE06, in VASP, 2 runs (169 atoms): 3,470 to 3,869 s each on 16 vCPUs (AMD EPYC).", "LAK ground state, with core levels and field gradients, in VASP (169 atoms): 968 s on 16 vCPUs (AMD EPYC).", "HSE06 ground state, with core levels and field gradients, in VASP (169 atoms): 3,086 s on 16 vCPUs (AMD EPYC)."]}